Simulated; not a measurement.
{"formula": "Ag6ZnAl5", "space_group": "C2/m", "property": "optical response and colour of a metal", "method": {"name": "r²SCAN", "program": "dft", "known_error": "In our tests on 21 metals, its reflectance near 633 nm missed the measured one by 4 percentage points in the median, but by 19 to 28 in copper, TiN and AuAl₂, and in an earlier test by 38 in VN."}, "notes": ["The spectrum is that of independent particles, without local fields or spin–orbit coupling. The free electrons' damping isn't calculated, but taken as 0.1 eV. The transitions between bands are smeared by 0.1 eV, and their lifetimes, which would smooth peaks and dips, are left out.", "A reflectance is a flat surface's at normal incidence, and the colour is that of its mirror reflection in daylight. They and ε are means over polarisations. The film is free-standing and has that mean ε, and the sunlight is AM1.5G. The sphere is far smaller than the wavelength, and a value for a range is a mean over photon energy.", "r²SCAN puts the filled d bands of Ag too high, so any transitions from them begin too low, in a true metal by some tenths of an eV.", "The lowest plasmon is taken as the first energy at which ε₁ rises through zero with an ε₂ under 2, or under 5 if that zero is sharp. The strongest peak of energy loss can lie far higher. Over 8 eV ε₁ often grazes zero, so the plasmon can be many eV wide, and another zero could have counted. Its energy hasn't been tested against measurement."], "values": {"unscreened_plasma_energy_of_free_electrons_eV": 7.28, "least_unscreened_plasma_energy_over_polarisations_eV": 6.75, "polarisation_of_plasmon_and_onset": "in the direction in which the crystal conducts best", "lowest_plasmon_eV": 9.82, "interband_onset_eV": null, "reflectance_percent": {"450 nm": 71, "550 nm": 75, "633 nm": 75, "650 nm": 75}, "permittivity_at_633_nm": {"ε1": -18, "ε2": 20}, "interband_ε2": {"0.5 eV": 76, "0.75 eV": 58, "1 eV": 40, "1.25 eV": 30, "1.5 eV": 22, "2 eV": 19, "3 eV": 10, "5 eV": 3.6}, "plasmonic_quality_−ε1/ε2_at_633_nm": 0.88, "colour_CIELAB": {"L*": 89, "a*": 0, "b*": 2, "C*": 2}, "sunlight_absorbed_by_an_opaque_piece_percent": 22, "daylight_through_a_10_nm_film_percent": 21, "width_of_hyperbolic_range_eV": 0.0, "absorption_of_a_small_sphere_in_water_um2_per_um3": {"400 to 700 nm": 11, "700 to 1350 nm": 3.1}, "mean_interband_ε2_from_800_to_2500_nm": 43}, "structure": {"cell": {"a": 9.101, "b": 8.631, "c": 5.068, "beta": 101.13}, "sites": [["Ag", "4i", 0.2507, 0, 0.7479], ["Ag", "8j", 0.2488, 0.3329, 0.7504], ["Zn", "2a", 0, 0, 0], ["Al", "2d", 0, 0.5, 0.5], ["Al", "4g", 0, 0.332, 0], ["Al", "4h", 0, 0.1655, 0.5]], "relaxed_in": "r²SCAN", "starting_structure": "a calculated one from the Alexandria database"}, "ground_state": {"method": "r²SCAN", "program": "dft", "energy_above_hull_meV_per_atom": 34, "magnetic_order": "none"}, "notes_on_the_results": {"notes": ["The free electrons' plasma energy is 7.28 eV (7.8 at 10° from c, 7.3 along b and 6.7 nearly perpendicular to the bc plane). The plasmon is given for light polarised in the direction in which the crystal conducts best. With the transitions between bands, the lowest plasmon lies at 9.82 eV, where that polarisation's ε₁ rises through zero and ε₂, with the free electrons' part, is 1.6.", "For light polarised in the direction in which the crystal conducts best, the ε₂ of the transitions between bands is already over 1 at 0.3 eV, the lowest energy that is looked at, so no onset is given. A clear window, in which it stays under 1 just above the plasmon, is looked for only where the plasmon lies under 5 eV.", "At 633 nm, by axis, ε is −26 + 14i along c, −25 + 18i along b and −1.5 + 29i perpendicular to the bc plane. Depending on the polarisation, the reflectance runs from 60 to 84%, a contrast of 24 points.", "The absorption of a small sphere of it in water has no strong, clear peak between 0.5 and 5 eV, but rises to 142 μm² per μm³ by 5 eV. The sphere's plasmon needs ε₁ near −3.5 and a small ε₂.", "From 1.62 eV to 1.91 eV, ε₁ is negative for one polarisation and positive for another. But to count as hyperbolic it has to be larger in size than ε₂ in both, and no such range is 0.05 eV wide. Within that stretch it comes nearest at 1.72 eV, where ε is −34 + 19i along c and 3.3 + 22i perpendicular to the bc plane."]}, "run_times": {"this_property": ["r²SCAN single point with independent-particle optics (12 atoms, 324 k-points, 131 bands, k·p interpolation between the k-points): 47 s on 16 vCPUs (AMD EPYC)."]}}